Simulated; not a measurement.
{"formula": "KLiBe2As2", "space_group": "P-3m1", "property": "Bader charges", "method": {"name": "r²SCAN, with Bader's analysis of the density", "program": "our DFT code", "known_error": "In our tests on over 100 crystals, our DFT code's and VASP's mean charges of an element differed by 0.01 e in the median, and by about 0.3 e at most, in perchlorates, where our DFT code's match a calculation with all the electrons."}, "notes": ["A Bader charge is not an oxidation state: in a salt it's usually smaller, and in an alloy it also counts how the atoms share the space.", "Our own script averages the atoms' charges, and gives any maximum of the density on a bond between two like atoms of a non-metal or metalloid to those atoms.", "The remaining notes are on the crystal's structure and ground state.", "The gap in r²SCAN is typically 20 to 30% too narrow, by our tests."], "structure": {"cell": {"a": 3.821, "c": 8.947}, "sites": [["K", "1a", 0, 0, 0], ["Li", "1b", 0, 0, 0.5], ["Be", "2d", "1/3", "2/3", 0.3023], ["As", "2d", "1/3", "2/3", 0.7094]], "relaxed_in": "r²SCAN", "starting_structure": "a calculated one from the Alexandria database"}, "values": {"mean_charges_e": {"K": 0.75, "Li": 0.89, "Be": 1.54, "As": -2.36}, "mean_basin_volumes_Å3": {"K": 21.3, "Li": 3.8, "Be": 3.2, "As": 40.8}}, "ground_state": {"method": "r²SCAN", "program": "our DFT code", "energy_above_hull_meV_per_atom": 25, "magnetic_order": "none"}, "run_times": {"this_property": ["Our DFT code, r²SCAN single point with Bader charges (6 atoms, 450 k-points): 15 s on 4 vCPUs (Intel Xeon)."]}}